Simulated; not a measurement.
{"material": "amorphous SiO₂/largely crystalline HfO₂ with an oxide layer of 50% Pm and 50% Sm, at 10.9×10¹⁴ cations/cm²", "family": "thinner and thicker dipole layers between amorphous silica and largely crystalline hafnia", "design": {"dopant": "Pm", "codopant": "Sm", "share": 50, "cations": 12}, "added_cations_1e14_per_cm2": {"Pm": 5.44, "Sm": 5.44}, "method": "Learned potentials made this structure. NEP89 quenched the two films, and PET-MAD relaxed them, and then, with every mass set to 25 u, melted the middle of the stack at 5000 K, held it at 3200 K for 4.5 ps, cooled it to 1400 K in 9 ps and then to 100 K, and relaxed it. r²SCAN in our DFT code at 500 eV (PAW, Γ point, dipole correction) then relaxed it for up to 12 steps, towards 0.12 eV/Å. Atoms tagged 0 stayed where the potentials put them, and those tagged 2 moved as one body. The undoped stacks' and crystalline oxides' values were calculated beforehand in our DFT code, with the same PAW files. A threshold shift is the vacuum step of a blank, which is the same stack with a layer of HfO₂, less this stack's. The learned potential is poor for open 4f shells, so it melted La in place of Pm, and only the DFT relaxation tells the two apart. There Pm is trivalent, with its 4f electrons held in the core, so their levels are left out of the gap. The learned potential is poor for open 4f shells, so it melted Y in place of Sm, and only the DFT relaxation tells the two apart. There Sm is trivalent, with its 4f electrons held in the core, so their levels are left out of the gap. The blank's layer has as many cations as this one. What HSE06 adds to the blank is taken from a blank with eight. No cell was tested for whether bonds still join the silica to the hafnia.", "check_against_measurements": "At this dose the method failed its check. With La, Al and Y, mean shifts from the blank were 0.37 V off, where predicting no shift gives 0.29, though the three came out in the measured order. From the stack with no layer, which wasn't the check's zero, they were 0.20 V off. The measured values were interpolated or scaled from other doses, and the other elements and quantities are unchecked at this one. No measured shift was compared for Pm. No measured shift was compared for Sm.", "limits": "There is no silicon channel, gate metal or fixed charge, and the layer was put at the interface by hand. The potentials have no explicit long-range electrostatics. PET-MAD's energies favour large dipoles more than r²SCAN's do, so it probably exaggerates differences between layers. The slab's free faces can set its gap. The melt's height is fixed by an assumed volume for each oxide, which the added thickness mostly repeats.", "note": "This is one small glass. Its step scatters from glass to glass by 0.6 to 1.2 V, depending on the layer, so only the mean of many is a prediction. A state's shares are as our DFT code divides it among the atoms, and another division would give other shares.", "caution": "Some of these results are doubtful; see the notes after them.", "zero_of_the_shifts": "The blank only adds HfO₂ to HfO₂, which should shift nothing, yet its vacuum step lies 0.41 ± 0.05 V from that of the stack with no layer, for an unknown cause. So the zero of these shifts is unsure by about that much, and those from the blank were mostly more negative than the measured ones.", "threshold_shift_of_all_cells_V": {"mean": -0.766, "standard_error": 0.071, "cells": 128, "mean_from_the_stack_with_no_layer": -0.356}, "r2SCAN": {"vacuum_step_hafnia_less_silica_eV": 0.182, "slab_gap_eV": 3.737, "highest_filled_state_shares": {"O": 0.95, "Si": 0.0, "Hf": 0.04, "Pm": 0.0, "Sm": 0.0}, "lowest_empty_state_shares": {"O": 0.64, "Si": 0.13, "Hf": 0.01, "Pm": 0.15, "Sm": 0.09}, "threshold_shift_V": -1.839, "largest_force_left_eV_per_angstrom": 0.108, "dopants": {"Pm": {"effective_coordination_number": 4.72, "oxygen_bond_angstrom": 2.326, "share_of_its_oxygens_on_Si": 0.5, "share_of_its_oxygens_on_Hf": 0.33}, "Sm": {"effective_coordination_number": 5.74, "oxygen_bond_angstrom": 2.317, "share_of_its_oxygens_on_Si": 0.12, "share_of_its_oxygens_on_Hf": 0.62}}, "Si_O_Si_bridges": 44, "oxygens_on_one_Si": 8, "O_O_bonds": 0}, "structure_from_the_learned_potentials": {"cell_angstrom": [10.5, 10.5, 31.0], "elements": "O O O O O O O O Si O Si O O O Si O Si O O Si O Si O O Si Si Si O O O Si O O O Si O Si O O O Si O O O O O O O O Si Si Si Si O Si O O O O Si O O Si O Si O Si O O O Si Si Hf O O Hf Hf O O O O Hf O O O O O Hf O Hf O O O O Hf O O Hf O Hf O Hf O O O O O O Hf O O O O Hf Hf Hf O Hf O O Hf O O O Hf O Hf O O O Hf Hf O O Hf O Hf O O O Hf O Hf O Pm O O O O Sm O O O O Sm Sm Pm O O O O O O Sm Sm Sm O Pm Pm O Pm O O Pm", "tags": "001010101101101100101000000111100101010101101000101000101111001110101011212122221212212111121121211212122211222212112122112122122122112111121211111111111111111111111111111111", "positions_angstrom": [[5.346, 7.885, 5.766], [6.791, 5.822, 6.167], [9.59, 9.318, 13.05], [0.037, 2.566, 6.982], [5.881, 6.513, 15.44], [3.437, 4.273, 8.401], [8.859, 5.082, 12.358], [1.665, 0.792, 6.014], [4.165, 8.365, 12.092], [6.557, 0.692, 10.654], [1.586, 2.216, 6.776], [7.344, 4.885, 10.27], [0.637, 8.766, 11.106], [2.336, 8.826, 7.512], [7.398, 10.185, 9.661], [1.548, 2.939, 10.156], [7.77, 0.373, 6.615], [4.191, 5.452, 6.143], [6.223, 4.894, 12.763], [1.474, 7.513, 7.989], [5.113, 2.16, 12.509], [8.383, 5.905, 6.436], [7.542, 0.557, 8.21], [5.347, 9.317, 7.963], [9.937, 8.491, 6.226], [5.214, 8.133, 9.077], [2.143, 9.734, 6.151], [0.293, 3.479, 12.205], [8.181, 1.254, 16.371], [4.412, 8.085, 10.457], [10.01, 9.823, 11.54], [5.153, 6.782, 8.162], [8.458, 3.424, 8.302], [3.3, 4.166, 12.697], [2.932, 2.97, 9.216], [3.985, 9.884, 12.481], [5.375, 6.476, 6.565], [6.973, 0.706, 13.353], [8.534, 5.994, 8.061], [2.747, 7.511, 12.163], [9.028, 3.075, 6.804], [7.621, 2.803, 11.889], [9.953, 4.816, 9.937], [8.937, 9.77, 6.316], [0.724, 6.096, 11.822], [9.098, 7.178, 5.69], [3.725, 9.862, 5.71], [1.899, 6.135, 7.209], [8.853, 9.97, 10.426], [8.52, 4.809, 9.172], [6.108, 7.885, 14.63], [2.922, 4.879, 6.97], [5.168, 9.394, 6.334], [10.449, 7.977, 7.681], [9.319, 8.332, 14.462], [0.84, 8.941, 5.447], [6.751, 8.673, 9.663], [0.127, 0.876, 11.668], [5.537, 9.129, 15.577], [1.088, 2.193, 11.521], [6.382, 10.398, 5.901], [2.355, 1.893, 8.163], [1.498, 7.396, 11.139], [4.06, 2.744, 10.336], [6.592, 1.536, 12.035], [8.192, 1.866, 6.107], [3.735, 2.827, 11.942], [2.261, 3.598, 6.178], [1.762, 7.146, 9.556], [8.988, 4.465, 5.952], [10.213, 4.873, 11.507], [7.406, 4.449, 11.861], [3.881, 2.528, 25.128], [9.804, 9.445, 15.57], [2.592, 4.281, 25.498], [5.454, 7.787, 20.231], [1.215, 4.28, 24.028], [0.093, 9.531, 23.731], [7.873, 6.024, 23.537], [7.867, 9.525, 23.536], [4.813, 4.478, 17.992], [3.877, 9.528, 25.128], [9.175, 0.823, 21.533], [5.346, 6.029, 23.73], [5.032, 7.778, 25.549], [6.712, 4.302, 21.838], [2.619, 9.529, 23.545], [5.39, 4.247, 20.114], [1.475, 4.299, 21.871], [0.268, 4.323, 20.103], [9.448, 2.734, 19.63], [7.837, 7.777, 25.489], [6.698, 0.797, 21.879], [3.996, 4.282, 21.579], [1.214, 7.781, 24.03], [6.79, 9.601, 19.932], [2.586, 0.779, 25.499], [2.819, 9.542, 21.384], [1.459, 7.794, 21.851], [3.883, 6.028, 25.126], [1.55, 9.462, 19.789], [6.466, 4.28, 24.023], [2.98, 8.029, 17.263], [10.278, 7.781, 25.553], [5.033, 4.279, 25.55], [2.589, 7.781, 25.501], [8.126, 7.558, 17.24], [3.997, 7.846, 21.69], [9.126, 9.528, 25.12], [2.623, 6.032, 23.544], [0.095, 2.531, 23.732], [5.342, 9.531, 23.733], [4.172, 6.152, 19.832], [9.128, 2.53, 25.121], [5.494, 0.805, 20.157], [4.456, 9.329, 17.511], [5.029, 0.78, 25.552], [2.84, 2.508, 21.428], [7.836, 0.781, 25.485], [10.276, 0.78, 25.549], [0.206, 7.795, 20.123], [9.271, 4.302, 21.6], [7.839, 4.282, 25.498], [6.733, 7.747, 21.84], [6.459, 0.78, 24.02], [7.87, 2.538, 23.537], [8.162, 9.553, 21.433], [0.098, 6.032, 23.736], [10.28, 4.278, 25.551], [1.53, 0.781, 21.876], [1.212, 0.78, 24.028], [9.127, 6.028, 25.123], [2.655, 5.137, 15.797], [9.394, 9.408, 19.694], [6.462, 7.78, 24.019], [5.681, 7.909, 18.165], [2.886, 6.068, 21.482], [6.722, 5.959, 19.834], [5.345, 0.647, 18.019], [2.621, 2.526, 23.546], [8.136, 6.008, 21.374], [5.343, 2.531, 23.732], [8.115, 2.579, 21.373], [9.516, 6.046, 19.734], [9.076, 1.15, 14.449], [4.009, 0.736, 21.559], [0.136, 0.762, 17.766], [3.099, 0.122, 16.483], [5.235, 7.74, 13.205], [9.499, 2.818, 17.348], [6.707, 2.551, 19.907], [8.239, 4.624, 17.112], [4.215, 9.468, 19.688], [9.243, 7.766, 21.621], [1.188, 9.499, 17.109], [9.737, 6.209, 17.145], [4.75, 4.654, 14.509], [1.614, 2.666, 19.849], [4.223, 2.485, 19.798], [4.443, 2.558, 15.399], [7.69, 8.179, 14.335], [2.463, 1.811, 12.3], [0.509, 7.663, 18.055], [0.24, 0.827, 19.988], [2.702, 6.002, 17.938], [6.583, 5.96, 17.504], [0.607, 4.518, 17.935], [4.576, 0.508, 14.406], [3.61, 2.36, 17.502], [10.094, 6.93, 14.779], [8.01, 9.713, 17.71], [1.595, 6.044, 19.93], [10.349, 3.017, 15.199], [1.007, 4.765, 14.418]]}, "structure_after_r2SCAN": {"cell_angstrom": [10.5, 10.5, 31.0], "elements": "O O O O O O O O Si O Si O O O Si O Si O O Si O Si O O Si Si Si O O O Si O O O Si O Si O O O Si O O O O O O O O Si Si Si Si O Si O O O O Si O O Si O Si O Si O O O Si Si Hf O O Hf Hf O O O O Hf O O O O O Hf O Hf O O O O Hf O O Hf O Hf O Hf O O O O O O Hf O O O O Hf Hf Hf O Hf O O Hf O O O Hf O Hf O O O Hf Hf O O Hf O Hf O O O Hf O Hf O Pm O O O O Sm O O O O Sm Sm Pm O O O O O O Sm Sm Sm O Pm Pm O Pm O O Pm", "tags": "001010101101101100101000000111100101010101101000101000101111001110101011212122221212212111121121211212122211222212112122112122122122112111121211111111111111111111111111111111", "positions_angstrom": [[5.346, 7.885, 5.766], [6.791, 5.822, 6.167], [9.597, 9.444, 12.883], [0.037, 2.566, 6.982], [5.87, 6.643, 15.221], [3.437, 4.273, 8.401], [8.817, 5.149, 12.294], [1.665, 0.792, 6.014], [4.144, 8.506, 12.053], [6.577, 0.667, 10.638], [1.586, 2.216, 6.776], [7.314, 4.939, 10.214], [0.696, 8.845, 11.004], [2.336, 8.826, 7.512], [7.4, 10.165, 9.635], [1.537, 3.017, 10.099], [7.77, 0.373, 6.615], [4.191, 5.452, 6.143], [6.159, 4.917, 12.667], [1.474, 7.513, 7.989], [5.121, 2.141, 12.44], [8.383, 5.905, 6.436], [7.542, 0.557, 8.21], [5.347, 9.317, 7.963], [9.937, 8.491, 6.226], [5.214, 8.133, 9.077], [2.143, 9.734, 6.151], [0.287, 3.557, 12.126], [8.251, 1.274, 16.237], [4.351, 8.253, 10.404], [10.049, 9.9, 11.395], [5.153, 6.782, 8.162], [8.458, 3.424, 8.302], [3.286, 4.17, 12.706], [2.932, 2.97, 9.216], [3.922, 9.99, 12.54], [5.375, 6.476, 6.565], [7.062, 0.806, 13.302], [8.534, 5.994, 8.061], [2.757, 7.588, 12.135], [9.028, 3.075, 6.804], [7.611, 2.862, 11.762], [9.958, 4.859, 9.902], [8.937, 9.77, 6.316], [0.72, 6.156, 11.789], [9.098, 7.178, 5.69], [3.725, 9.862, 5.71], [1.899, 6.135, 7.209], [8.899, 9.968, 10.279], [8.52, 4.809, 9.172], [6.19, 7.999, 14.414], [2.922, 4.879, 6.97], [5.168, 9.394, 6.334], [10.449, 7.977, 7.681], [9.386, 8.414, 14.242], [0.84, 8.941, 5.447], [6.76, 8.647, 9.647], [0.103, 0.966, 11.518], [5.716, 9.281, 15.349], [1.072, 2.269, 11.454], [6.382, 10.398, 5.901], [2.355, 1.893, 8.163], [1.517, 7.452, 11.113], [4.055, 2.752, 10.328], [6.625, 1.584, 11.972], [8.192, 1.866, 6.107], [3.734, 2.834, 11.936], [2.261, 3.598, 6.178], [1.776, 7.134, 9.541], [8.988, 4.465, 5.952], [10.181, 4.951, 11.471], [7.372, 4.5, 11.8], [4.109, 2.77, 24.886], [9.869, 9.551, 15.332], [2.82, 4.523, 25.256], [5.693, 8.017, 20.021], [1.443, 4.522, 23.786], [0.321, 9.772, 23.489], [8.101, 6.265, 23.295], [8.095, 9.767, 23.294], [4.942, 4.634, 17.729], [4.106, 9.77, 24.886], [9.386, 1.025, 21.307], [5.574, 6.271, 23.488], [5.26, 8.02, 25.307], [6.933, 4.53, 21.593], [2.847, 9.77, 23.303], [5.607, 4.471, 19.924], [1.703, 4.509, 21.631], [0.482, 4.537, 19.874], [9.654, 2.958, 19.445], [8.065, 8.019, 25.247], [6.922, 1.059, 21.644], [4.222, 4.524, 21.365], [1.443, 8.023, 23.787], [7.018, 9.855, 19.717], [2.815, 1.02, 25.257], [3.046, 9.76, 21.153], [1.693, 8.022, 21.606], [4.111, 6.27, 24.884], [1.794, 9.627, 19.535], [6.694, 4.522, 23.781], [3.264, 8.212, 16.978], [10.506, 8.023, 25.311], [5.262, 4.521, 25.308], [2.817, 8.023, 25.259], [8.358, 7.75, 16.892], [4.24, 8.076, 21.468], [9.354, 9.77, 24.878], [2.851, 6.274, 23.302], [0.324, 2.772, 23.49], [5.57, 9.772, 23.491], [4.419, 6.386, 19.592], [9.356, 2.771, 24.879], [5.731, 1.043, 19.954], [4.659, 9.537, 17.339], [5.257, 1.021, 25.31], [3.059, 2.738, 21.195], [8.064, 1.023, 25.243], [10.504, 1.021, 25.307], [0.442, 7.986, 19.872], [9.494, 4.534, 21.391], [8.067, 4.523, 25.256], [6.975, 7.999, 21.599], [6.687, 1.022, 23.778], [8.098, 2.779, 23.295], [8.401, 9.761, 21.203], [0.326, 6.273, 23.494], [10.508, 4.52, 25.309], [1.779, 1.013, 21.635], [1.441, 1.022, 23.785], [9.356, 6.269, 24.881], [2.74, 5.26, 15.502], [9.589, 9.566, 19.395], [6.69, 8.022, 23.777], [6.033, 8.248, 17.952], [3.114, 6.304, 21.253], [6.936, 6.198, 19.628], [5.567, 0.879, 17.805], [2.849, 2.768, 23.304], [8.38, 6.236, 21.145], [5.571, 2.772, 23.49], [8.338, 2.804, 21.149], [9.725, 6.257, 19.503], [9.153, 1.148, 14.344], [4.24, 0.949, 21.326], [0.334, 0.947, 17.458], [3.361, 0.356, 16.262], [5.331, 7.875, 12.997], [9.608, 2.949, 17.124], [6.941, 2.793, 19.657], [8.396, 4.802, 16.779], [4.434, 9.682, 19.46], [9.495, 7.993, 21.391], [1.371, 9.666, 16.76], [9.986, 6.362, 16.771], [4.762, 4.774, 14.433], [1.878, 2.913, 19.576], [4.467, 2.717, 19.604], [4.709, 2.72, 15.24], [7.781, 8.162, 14.088], [2.427, 1.857, 12.24], [0.806, 7.789, 17.809], [0.473, 1.028, 19.727], [2.883, 6.143, 17.685], [6.748, 6.15, 17.277], [0.789, 4.671, 17.734], [4.776, 0.641, 14.349], [3.953, 2.499, 17.337], [10.26, 7.058, 14.451], [8.12, 9.819, 17.561], [1.802, 6.248, 19.729], [10.454, 3.043, 14.905], [1.144, 4.771, 14.148]]}, "notes_on_the_results": {"known_limit": "Where our DFT code holds a lanthanide's 4f shell in the core, it uses pslibrary's PAW files with an added f projector. That projector was set by agreement with VASP, so a repeat in VASP isn't wholly independent. "}, "run_times": ["melt and quench of 2 cells with the learned potential PET-MAD, 64 runs (174 atoms): 3,325 to 5,804 s each on 4 vCPUs (AMD EPYC, Intel Xeon).", "r²SCAN relaxation in our DFT code, 128 runs (174 atoms): 193 to 1,130 s each on 16 vCPUs (AMD EPYC, Intel Xeon).", "HSE06 single point in our DFT code, 4 runs (174 atoms): 570 to 1,102 s each on 16 vCPUs (AMD EPYC, Intel Xeon)."]}